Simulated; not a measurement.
{"formula": "Ag6MgMo10O33", "space_group": "P1", "property": "Bader charges", "method": {"name": "r²SCAN+U (U = 2.7 eV on Mo), with Bader's analysis of the density", "program": "our DFT code", "known_error": "In our tests on over 100 crystals, our DFT code's and VASP's mean charges of an element differed by 0.01 e in the median, and by about 0.3 e at most, in perchlorates, where our DFT code's match a calculation with all the electrons."}, "notes": ["Sites are numbered by element in the order of the structure's list, and are given only where an element's atoms differ by 0.05 e or more.", "A Bader charge is not an oxidation state: in a salt it's usually smaller, and in an alloy it also counts how the atoms share the space.", "Our own script averages the atoms' charges, and gives any maximum of the density on a bond between two like atoms of a non-metal or metalloid to those atoms.", "The remaining notes are on the crystal's structure and ground state.", "The gap in r²SCAN+U may be too narrow, but a U on Mo or W can also open a gap in a crystal that is really a metal.", "r²SCAN+U can choose the wrong magnetic order, or give one to a crystal that really has none.", "A U can give moments to a compound with one d electron that really has none, as it does the metal SrVO₃, and VO₂, whose ions really pair."], "caution": "The crystal's structure or ground state is in some doubt; see the notes after the results.", "values": {"mean_charges_e": {"Ag": 0.79, "Mg": 1.76, "Mo": 2.77, "O": -1.04}, "charges_of_unlike_sites_e": {"Ag1": 0.79, "Ag2": 0.83, "Ag3": 0.78, "Ag4": 0.81, "Ag5": 0.77, "Ag6": 0.74, "Mo1": 2.82, "Mo2": 2.61, "Mo3": 2.8, "Mo4": 2.85, "Mo5": 2.82, "Mo6": 2.6, "Mo7": 2.79, "Mo8": 2.8, "Mo9": 2.81, "Mo10": 2.8, "O1": -1.18, "O2": -0.86, "O3": -0.88, "O4": -1.18, "O5": -0.93, "O6": -1.2, "O7": -1.09, "O8": -0.94, "O9": -1.19, "O10": -1.06, "O11": -0.94, "O12": -0.91, "O13": -1.19, "O14": -0.88, "O15": -1.09, "O16": -1.1, "O17": -1.25, "O18": -1.16, "O19": -1.23, "O20": -0.87, "O21": -1.14, "O22": -1.08, "O23": -0.95, "O24": -0.92, "O25": -0.92, "O26": -1.19, "O27": -0.94, "O28": -0.86, "O29": -1.2, "O30": -1.1, "O31": -0.94, "O32": -0.87, "O33": -0.93}, "mean_basin_volumes_Å3": {"Ag": 18.8, "Mg": 5.4, "Mo": 9.4, "O": 14.2}}, "structure": {"cell": {"a": 7.597, "b": 8.466, "c": 11.471, "alpha": 77.53, "beta": 76.08, "gamma": 75.45}, "sites": [["Ag", "1a", 0, 0, 0], ["Ag", "1a", 0.1104, 0.7354, 0.4415], ["Ag", "1a", 0.2181, 0.3467, 0.4605], ["Ag", "1a", 0.345, 0.9017, 0.5344], ["Ag", "1a", 0.8124, 0.722, 0.906], ["Ag", "1a", 0.9179, 0.3541, 0.9653], ["Mg", "1a", 0.4133, 0.9472, 0.0196], ["Mo", "1a", 0.0175, 0.5823, 0.1813], ["Mo", "1a", 0.1177, 0.136, 0.2489], ["Mo", "1a", 0.2866, 0.5347, 0.7235], ["Mo", "1a", 0.3896, 0.3579, 0.0337], ["Mo", "1a", 0.4133, 0.1501, 0.7522], ["Mo", "1a", 0.5157, 0.5756, 0.1949], ["Mo", "1a", 0.6202, 0.1131, 0.2469], ["Mo", "1a", 0.7306, 0.5473, 0.6576], ["Mo", "1a", 0.7507, 0.3512, 0.3937], ["Mo", "1a", 0.8506, 0.1425, 0.6991], ["O", "1a", 0.0144, 0.3532, 0.3345], ["O", "1a", 0.0422, 1.0051, 0.6435], ["O", "1a", 0.0935, 0.6728, 0.7797], ["O", "1a", 0.1257, 0.3539, 0.0931], ["O", "1a", 0.1471, 0.0078, 0.3842], ["O", "1a", 0.1785, 0.0048, 0.1282], ["O", "1a", 0.2164, 0.3304, 0.8035], ["O", "1a", 0.2562, 0.5269, 0.5794], ["O", "1a", 0.2844, 0.5293, 0.1596], ["O", "1a", 0.3221, -0.0066, 0.8615], ["O", "1a", 0.3724, 0.509, 0.9063], ["O", "1a", 0.3644, 0.1422, 0.6149], ["O", "1a", 0.3776, 0.1838, 0.2129], ["O", "1a", 0.4011, 0.693, 0.3038], ["O", "1a", 0.4763, 0.6626, 0.6696], ["O", "1a", 0.4636, 0.1752, 0.9679], ["O", "1a", 0.5543, 0.3336, 0.7126], ["O", "1a", 0.5362, 0.3488, 0.3363], ["O", "1a", 0.5554, 0.7261, 0.0487], ["O", "1a", 0.5775, 0.9808, 0.3809], ["O", "1a", 0.6027, 0.3642, 0.087], ["O", "1a", 0.6624, 0.0183, 0.7464], ["O", "1a", 0.6829, 0.5161, 0.4733], ["O", "1a", 0.7136, -0.0092, 0.1359], ["O", "1a", 0.7559, 0.5265, 0.8065], ["O", "1a", 0.7783, 0.5232, 0.2134], ["O", "1a", 0.7674, 0.1833, 0.5103], ["O", "1a", 0.8456, 0.6998, 0.5812], ["O", "1a", 0.8447, 0.1741, 0.2574], ["O", "1a", 0.9108, 0.3517, 0.6214], ["O", "1a", 0.8791, 0.151, 0.8434], ["O", "1a", 0.9797, 0.706, 0.2885], ["O", "1a", 0.9989, 0.7152, 0.0451]], "relaxed_in": "r²SCAN+U (U = 2.7 eV on Mo)", "starting_structure": "a calculated one from the Materials Project"}, "ground_state": {"method": "r²SCAN+U", "program": "our DFT code", "energy_above_hull_meV_per_atom": 50, "magnetic_order": "ferrimagnetic"}, "notes_on_the_results": {"notes": ["The remaining notes are on the crystal's structure and ground state.", "The crystal's relaxation moved far from the starting structure.", "Its opposed Mo moments are equal, as in an antiferromagnet, and it counts as ferrimagnetic only because no symmetry relates their sites."]}, "run_times": {"this_property": ["Our DFT code, r²SCAN+U single point with Bader charges (50 atoms, 96 k-points, spin-polarised): 33 min on 16 vCPUs (Intel Xeon)."]}}